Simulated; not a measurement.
{"formula": "As2O3", "space_group": "P2_1/c", "property": "the gap and the moments in a hybrid functional", "method": {"name": "a hybrid functional, starting from the crystal as relaxed in r²SCAN+rVV10", "program": "dft", "settings": {"hybrid": "r2SCANh"}, "run_in": "r²SCANh", "as_run": ["The DFT code calculated the crystal as relaxed in r²SCAN+rVV10, with no atom moved, in r²SCANh, which has 10% exact exchange at every range, with the rest of exchange and correlation from r²SCAN."], "in_general": "Bands and any moments are made self-consistent in the hybrid from the ground state's magnetic order, with atoms held and without spin–orbit coupling. The less a crystal screens, the more exact exchange it needs. In our tests against 125 nonmagnetic solids' measured gaps, HSE06 was mostly nearer where PBE0 gave under 5 eV, which averaged 0.5 too wide. PBE0 was nearer above. Beyond 6.5 eV both fell short. The DFT code gives the levels and the moments, and our own scripts find the band edges among them."}, "notes": ["The DFT code calculated the crystal as relaxed in r²SCAN+rVV10, with no atom moved, in r²SCANh, which has 10% exact exchange at every range, with the rest of exchange and correlation from r²SCAN."], "structure": {"cell": {"a": 4.525, "b": 12.846, "c": 6.68, "beta": 127.92}, "sites": [["As", "4e", 0.1551, 0.1481, 0.1493], ["As", "4e", 0.2852, 0.099, 0.7412], ["O", "4e", -0.0005, 0.5998, 0.6564], ["O", "4e", 0.1408, 0.2177, 0.5678], ["O", "4e", 0.313, 0.6399, 0.4491]], "relaxed_in": "r²SCAN+rVV10", "starting_structure": "a measured one from the Crystallography Open Database"}, "values": {"band_gap_by_r²SCANh_in_eV": 4.94}, "notes_on_the_results": {"notes": ["Band gap (r²SCANh): 4.94 eV, indirect, from a point near k = (0.08, 0, 0.09) to a point near k = (0.37, 0, −0.62). The least direct gap is 5.12 eV, at a point near k = (0.32, 0, −0.6). r²SCAN+rVV10's own gap is 4.20 eV, and its least direct gap is 4.36 eV. Here k is in the reciprocal axes of the conventional cell."]}, "run_times": {"this_calculation": ["r²SCANh single point with band energies (20 atoms, 16 k-points, bands at 9 k-points): 2.1 min on 16 vCPUs (Intel Xeon)."]}}